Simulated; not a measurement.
{"formula": "GdAgSe2", "space_group": "I4_1md", "property": "magnetic ordering temperature, exchange couplings and magnons", "method": {"name": "r²SCAN+rVV10 fit to collinear orders' energies, with a classical Monte Carlo", "program": "The DFT code and UppASD 6.0.2", "known_error": "Our tests had too few crystals with such spins to give its error."}, "notes": ["These values belong to the calculated collinear order, which may well not be the real one, and another order would have others.", "The couplings are from the energies of collinear orders, with the relaxed crystal held. 14 runs were made, in cells of up to 32 atoms. The k-meshes have 32 to 125 points.", "The model leaves out anisotropy, which can hold a collinear order against a small gain.", "The Curie–Weiss temperature is much rougher than an ordering temperature, and can have the wrong sign where couplings compete.", "A coupling's neighbours are the number of such pairs that an atom of its first site has, on average.", "With the same couplings, quantum spins S would have mean-field and Curie–Weiss temperatures (S + 1)/S times as large as these classical ones.", "The model leaves out the spins' dipolar energy, which matters where they order at a few kelvin.", "The remaining notes are on the crystal's structure and ground state.", "r²SCAN+rVV10 can choose the wrong magnetic order, or give one to a crystal that really has none."], "caution": "Some of these results are doubtful; see the notes after them.", "values": {"neel_temperature_K": null, "mean_field_temperature_K": null, "curie_weiss_temperature_K": -24, "model_keeps_the_order": false, "magnon_bandwidth_meV": null, "mean_spins_with_what_they_induce_μB": {"Gd": 7.0}, "chief_couplings": [{"pair": "Gd–Gd", "distance_Å": 4.16, "neighbours": 4, "spins": "half opposed", "J_meV": -0.56}, {"pair": "Gd–Gd", "distance_Å": 5.7, "neighbours": 4, "spins": "opposed", "J_meV": -0.98}, {"pair": "Gd–Gd", "distance_Å": 7.27, "neighbours": 8, "spins": "half opposed", "J_meV": -0.01}, {"pair": "Gd–Gd", "distance_Å": 8.06, "neighbours": 4, "spins": "parallel", "J_meV": 0.01}]}, "structure": {"cell": {"a": 5.7, "c": 12.107}, "sites": [["Ag", "4a", 0, 0, 0], ["Gd", "4a", 0, 0, 0.4749], ["Se", "4a", 0, 0, 0.2359], ["Se", "4a", 0, 0, 0.712]], "relaxed_in": "r²SCAN+rVV10", "starting_structure": "a calculated one from the Materials Project"}, "ground_state": {"method": "r²SCAN+rVV10", "program": "dft", "energy_above_hull_meV_per_atom": 38, "magnetic_order": "antiferromagnetic"}, "notes_on_the_results": {"notes": ["They are fitted to E = −Σ J e·e over pairs of unit vectors, so a positive J favours parallel spins. There are 6 couplings, out to 8.1 Å, which take in those of longer bonds. Of the couplings, 1 is too small to tell from none, and taken as none. The fit misses the energies by 0.01 meV per spin, where those energies span 5.1 meV per spin.", "All of one atom's couplings add up to: Gd +3.97 meV. In such a sum each counts as positive where it favours this order. In the model, parallel spins lie 5.1 meV per spin above this order, with the structure held.", "Cooled in UppASD, the model ends in a spiral or canted state, 0.08 meV per spin below this order. That gain is 3.7% of the cooled state's energy. In that state the Gd–Gd pairs at 4.16 Å that are parallel in this order have a mean cosine of −0.14, and the Gd–Gd pairs at 4.16 Å that are opposed in this order have a mean cosine of −0.14.", "In a classical Monte Carlo (UppASD) the cooled state orders at 7.5 K, against 16 K in mean field. Since that state isn't the collinear order that was calculated, neither of its temperatures is given as a value.", "The remaining notes are on the crystal's structure and ground state.", "The crystal lies 38 meV per atom above another structure of this formula, one from Alexandria in space group P-42_1m.", "At its size, the gap in r²SCAN+rVV10 is typically 20 to 40% too narrow, by our tests, and can be under half the real one."]}, "run_times": {"this_property": ["r²SCAN+rVV10 single point, 12 runs (spin-polarised): from 19 s (16 atoms, 75 k-points) to 71 s (32 atoms, 32 k-points) on 16 vCPUs (AMD EPYC), summing to 6.2 min.", "r²SCAN+rVV10 single point, 2 runs (8 atoms, 5×5×5 k-mesh, spin-polarised): 27 to 34 s each on 4 vCPUs (AMD EPYC).", "UppASD, classical Heisenberg Monte Carlo temperature scan with the model's ground state (4 spins and 40 couplings per cell, supercells of some thousands of spins): 37 s on 16 vCPUs (Intel Xeon).", "Together these used 1.9 vCPU-hours."]}}